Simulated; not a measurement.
{"formula": "YbThGe2O7", "space_group": "C2", "property": "relaxed structure and formation energy", "method": {"name": "r²SCAN", "program": "our DFT code", "known_error": "On oxides and halides in our tests, it missed measured formation enthalpies by 0.07 eV per atom and volumes by 1% on average. Its competing phases and elements may have used any of our builds. Put on one zero, their energies agreed within 0.13 meV per atom in nine of ten, but about one magnetic run in fifty ended in another state."}, "notes": ["The hull is built from a list of measured and predicted phases of these elements, in the same method. Most of those were relaxed by a learned potential and then loosely by DFT, which in a few left the potential's cell as it was.", "In our tests the cohesive energies of Th to Cm missed by up to 1 eV per atom.", "A label such as O1 counts that element's sites, in the structure's order.", "The formation energy is relative to fcc Yb, fcc Th, diamond Ge and O₂ molecules.", "Our list of phases has no other structure of this formula, so none was compared.", "r²SCAN binds trivalent Yb too weakly, by about 0.6 eV for each Yb atom beyond its usual error, and divalent YbCl₂ by 0.4, in our tests against measurement.", "Thorium has no stable isotope, so this crystal is radioactive."], "caution": "Some of these results are doubtful; see the notes after them.", "structure": {"cell": {"a": 7.187, "b": 9.291, "c": 4.996, "beta": 101.58}, "sites": [["Yb", "2a", 0, 0, 0], ["Th", "2a", 0, 0.6049, 0], ["Ge", "4c", 0.2238, 0.3058, 0.4147], ["O", "2b", 0, 0.3407, 0.5], ["O", "4c", 0.1113, 0.7979, 0.2763], ["O", "4c", 0.2378, 0.15, 0.2217], ["O", "4c", 0.2458, 0.4594, 0.218]], "relaxed_in": "r²SCAN", "before_relaxation": {"source": "a calculated one from the Alexandria database", "space_group": "C2", "cell": {"a": 7.175, "b": 9.362, "c": 5.016, "beta": 101.73}, "sites": [["Yb", "2a", 0, 0, 0], ["Th", "2a", 0, 0.6106, 0], ["Ge", "4c", 0.2244, 0.3098, 0.4113], ["O", "2b", 0, 0.3457, 0.5], ["O", "4c", 0.1104, 0.8018, 0.2755], ["O", "4c", 0.2353, 0.1536, 0.2177], ["O", "4c", 0.2438, 0.464, 0.2137]]}}, "values": {"formation_energy_eV_per_atom": -2.725, "energy_above_hull_meV_per_atom": 131, "cohesive_energy_eV_per_atom": 5.96, "band_gap_eV": 0.0, "states_at_fermi_level_per_eV_per_atom": 0.3, "unenhanced_sommerfeld_coefficient_mJ_per_K2_per_mol_of_atoms": 0.7, "density_g_per_cm3": 6.73, "volume_Å3_per_atom": 14.85, "magnetic_order": "none", "kind_of_order_is_decided_in_this_method": false, "formation_energy_with_spin_orbit_eV_per_atom": -2.723, "band_gap_with_spin_orbit_eV": 0.0, "states_at_fermi_level_with_spin_orbit_per_eV_per_atom": null, "dimensions_of_bonding": 3, "is_polar": true, "nearest_neighbours_Å": {"Ge–O": 1.75, "Th–O": 2.31, "Yb–O": 2.31}, "neighbours": {"Yb": "6 O (2 at 2.31, 2 at 2.34 and 2 at 2.37 Å)", "Th": "6 O (2 at 2.31, 2 at 2.32 and 2 at 2.41 Å)", "Ge": "4 O (2 at 1.75, 1 at 1.76 and 1 at 1.77 Å) [GeO₄ tetrahedron, angles 100 to 116°]", "O1": "2 Ge at 1.77 Å (159° apart)", "O2, O3 and O4": "1 Ge at 1.75 to 1.76 Å, 1 Th at 2.31 to 2.41 Å and 1 Yb at 2.31 to 2.37 Å"}, "shortest_distances_of_other_pairs_Å": {"Ge–Ge": 3.49, "Yb–Ge": 3.62, "Th–Ge": 3.64, "Yb–Th": 3.67}, "lowest_mixture_of_other_formulas": [{"formula": "Yb2Ge2O7", "space_group": "Fd-3m", "share_of_atoms": 0.5, "formation_energy_eV_per_atom": -2.673, "structure_is_from": "the Materials Project"}, {"formula": "ThGeO4", "space_group": "I4_1/amd", "share_of_atoms": 0.409, "formation_energy_eV_per_atom": -3.015, "structure_is_from": "the Materials Project"}, {"formula": "ThO2", "space_group": "Fm-3m", "share_of_atoms": 0.068, "formation_energy_eV_per_atom": -4.194, "structure_is_from": "the Materials Project"}, {"formula": "Ge", "share_of_atoms": 0.023}], "energy_above_that_mixture_meV_per_atom": 131}, "notes_on_the_results": {"notes": ["DFT reaches this structure both by itself and after a learned potential has taken the relaxation's first steps. No distortion of lower symmetry was looked for, except any that an order of spins or orbitals brings, so the crystal may be unstable against one.", "The values with spin–orbit coupling rest on a further run, with no atom moved. All the others leave it out. In our tests on ThN and ThTe, the coupling raised the formation energy by 0.01 eV per atom in our DFT code, but by 0.06 and 0.03 in VASP. The states vary steeply with energy near the Fermi level, so their average can be far from the density at that level itself.", "The states at the Fermi level are averaged over about 0.1 eV. Its bands overlap so little that this average may be what gives it most of them, so they and the Sommerfeld coefficient are only rough.", "Through its 6 O, Yb shares edges with 3 Th, and corners with 6 Ge. Through its 6 O, Th shares edges with 3 Yb, and corners with 6 Ge. Through its 4 O, Ge shares corners with 3 Yb, 3 Th and 1 Ge (Ge–O–Ge 159°).", "No moments survive from a start with parallel spins.", "Without a learned potential's first steps, moments of up to 0.12 μB survive, but gain under 1 meV per atom.", "Any gap is under 0.05 eV, as the valence and conduction bands touch or nearly do. They are at most 0.01 eV apart. r²SCAN puts ytterbium's filled 4f states too high, which often closes a gap. In that functional the crystal's electrons nearly fill whole bands, so the real one may well be a semiconductor.", "With spin–orbit coupling it has no gap, as the valence and conduction bands touch. Without it there is none, as they touch."]}, "run_times": {"relaxation_and_ground_state": ["The learned potential PET-MAD, first guess at the structure, which DFT may not use (11 atoms): 11 s on 4 vCPUs (AMD EPYC).", "Our DFT code, r²SCAN single point, 7 runs (11 atoms): from 11 s (120 k-points, light settings) to 36 s (120 k-points, spin-polarised, light settings) on 4 vCPUs (Intel Xeon), summing to 3.0 min.", "Our DFT code, r²SCAN single point, 3 runs (11 atoms, 540 k-points): from 15 s to 27 s (spin-polarised) on 16 vCPUs (Intel Xeon), summing to 63 s.", "Our DFT code, r²SCAN relaxation, 4 runs (11 atoms): from 12 s (256 k-points, 4 steps) to 33 s (256 k-points, spin-polarised, 5 steps) on 16 vCPUs, summing to 92 s.", "Our DFT code, r²SCAN single point with band energies, 3 runs (11 atoms, 288 k-points): from 14 s (bands at 24 k-points) to 53 s (bands at 1,350 k-points) on 16 vCPUs (Intel Xeon), summing to 96 s.", "Our DFT code, r²SCAN single point with density of states (11 atoms, 135 k-points, 1,080-point k-mesh for the density of states): 26 s on 16 vCPUs (Intel Xeon).", "Our DFT code, r²SCAN+SOC single point with density of states (11 atoms, 135 k-points, 1,080-point k-mesh for the density of states): 2.4 min on 16 vCPUs (AMD EPYC).", "Our DFT code, r²SCAN+SOC single point with band energies (11 atoms, 135 k-points, bands at 12 k-points): 21 s on 16 vCPUs (Intel Xeon).", "Together these used 2.2 vCPU-hours."]}}